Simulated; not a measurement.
{"subject": "Diffusion of one Co adatom on two layers of pseudomorphic Rh on Ru(0001)", "series": ["Adatoms on two layers of pseudomorphic Rh on Ru(0001), in which the adatom changes", "Co adatoms on Ru(0001), with a pseudomorphic cap beneath them, in which the cap changes"], "substrate": "The cell has Rh₃₂Ru₄₈ and one adatom, in 10.76 × 10.76 Å at 60°, and is 24.0 Å high. It was cut from the hcp crystal (a = 2.691 Å in PBEsol, and r²SCAN+rVV10's c/a of 1.577), with close-packed rows along x, and its lowest 32 atoms are held. The added element's arrangement is a chosen model, begun on the sites that continue the metal's own stacking, and wasn't compared with others, such as mixed, clustered or misfitted ones. The clean slab was relaxed in each semilocal method, also from one random shake, which found nothing lower by over 0.02 eV. No other reconstruction was tried, whatever the real face does.", "method": {"PBEsol": "Plane-wave PAW in the DFT code, with a cutoff of 420 eV (the middle of a smooth one), 3 × 3 k-points centred on Γ, Gaussian smearing of 0.15 eV extrapolated to zero, and a dipole correction. Spin is collinear, with a free moment. Each site and saddle is converged to 0.03 eV/Å on DFT's own forces, and each saddle's DFT curvature along its path is negative or nearly zero, unless a doubt says otherwise. Forces had an SCF tolerance of 1e-6 eV an atom, which is looser than the default. Each energy had the default, and the program's search for lower electronic states. In a magnetic slab that search keeps the order of the slab's moments.", "r²SCAN+rVV10": "Converged in the same way at its own lattice constant (+0.2%), with a cutoff of 510 eV. Its points began at PBEsol's, and it had no search of its own for other sites or paths.", "RPBE": "Converged in the same way at its own lattice constant (+1.6%), with a cutoff of 420 eV. Its points began at PBEsol's, and it had no search of its own for other sites or paths.", "search": "The learned potential PET-OMat-S v1.0.0, corrected to this case's 11 PBEsol points, proposed the structures. From 6 unlike places it found 2 sites and traced 2 paths between sites, and 4 exchanges with one surface atom, of which DFT followed the lowest if it came within about 0.6 eV of the hops. Every energy here is DFT's, but which sites a saddle joins, and the stability of each point in other directions, rest on that corrected potential. An exchange that DFT didn't follow can still end far below the adatom's lowest site.", "left_out": "The energies have no zero-point or thermal part, and no spin–orbit coupling. The cell is neutral, and the surface has no defects but those named."}, "known_errors": ["No measurement on a strained, capped, alloyed or partly covered metal was compared. Against 87 measured barriers on flat faces, mostly of metals, r²SCAN+rVV10's median error is 26% (0.08 eV), more often too high than too low, which misses our mark of 20%. Between cases that share an adatom or a substrate and differ by over 0.1 eV, it has the right order in 169 of 186 pairs, with a mean error of 47% of the mean difference. The measurements have errors too, and those of different laboratories sometimes differ severalfold. On the 67 that all three have, the median errors are 25% in r²SCAN+rVV10, 26% in PBEsol and 19% in RPBE.", "Against 26 measured adsorption energies of metal atoms, nearly all on metals, r²SCAN+rVV10's median error is 26% (0.53 eV; always guessing the measured median gives 15%), and it binds too strongly in 21. That misses our mark of 10%.", "A harder search from other starts, begun on another potential, was made for 24 random cases of this sort. It changed none of 31 barriers by over 0.03 eV, and 2 more had a value in only one of the searches. Rearranged structures are only met by chance, and it met one over 0.1 eV below the usual search's lowest in 1 of those cases. In one its lowest site was 1.6 eV (20%) higher.", "In 15 random cases on flat metals, two more layers with a finer k-mesh and more vacuum changed barriers by a mean of 0.01 eV (2% of their mean size) and at most 0.03 eV, and adsorption energies by a mean of 0.04 eV (1% or less of their mean size) and at most 0.14 eV. In 1 case the larger cell gave no barrier. In one more the two cells' lowest sites were unlike structures, 2.8 eV apart.", "In 11 random cases on flat metals, a wider cell changed barriers by a mean of 0.01 eV (3% of their mean size) and at most 0.07 eV, and adsorption energies by a mean of 0.04 eV (1% of their mean size) and at most 0.11 eV. In one more the two cells' lowest sites were unlike structures, 1.1 eV apart."], "meanings": "An adsorption energy is from the clean slab and the free atom, and is negative where the atom binds. A barrier for hopping is the highest saddle on the lowest route that was found from the adatom's lowest site to a copy of it, less that site's energy. A structure counts as rearranged, and not as a site, if an atom of the slab has left its place, or if the adatom lies over 2 Å below where it would touch the slab from above (by covalent radii).", "doubts": ["Some of these results are doubtful; see the notes after them."], "energies_eV": {"barrier for hopping, in the easiest direction": {"PBEsol": 0.293, "r²SCAN+rVV10": 0.174, "RPBE": 0.224}, "adsorption energy": {"PBEsol": -4.666, "r²SCAN+rVV10": -3.994, "RPBE": -3.41}}, "agreement_between_methods": ["The barrier for hopping spans 0.119 eV among these 3 methods, or 52% of their mean size.", "The adsorption energy spans 1.256 eV among these 3 methods, or 31% of their mean size.", "They agree on the sign of each energy that more than one of them gives."], "rates_per_second": {"about": "At 25, 100, 250 and 400 °C, for crossing one copy of that saddle from the site that its barrier counts from, by transition-state theory with no tunnelling or recrossing. Every method takes PBEsol's prefactors, which treat the adatom alone, on a held slab, as a quantum harmonic oscillator. The prefactors haven't been checked against measurements, and an error of 0.1 eV in a barrier changes a rate 49-fold at 25 °C and 5.6-fold at 400 °C.", "hopping, in the easiest direction": {"prefactor": "3.6e12, 3.5e12, 3.5e12, 3.5e12 (from vibrations of 4.2, 4.2 and 6.9 THz at the site, and 5.1 and 6.9 THz across the saddle)", "note": "The barrier is under 3 kT from 400 °C in r²SCAN+rVV10. The motion is then no longer by separate hops, and the rate is only a scale.", "PBEsol": "4.0e7, 3.9e8, 5.3e9, 2.3e10", "r²SCAN+rVV10": "4.1e9, 1.6e10, 7.5e10, 1.8e11", "RPBE": "5.8e8, 3.3e9, 2.5e10, 7.4e10", "fastest_over_slowest": "1.0e2, 40, 14, 7.8"}}, "routes_in_PBEsol": {"barrier for hopping, in the easiest direction": "Routes of this height span the whole plane. On the corrected potential one of them has 2 moves, of 1.6 and 1.6 Å, and advances by (-1.4, 2.3) Å."}, "sites_and_saddles_in_PBEsol": {"lowest site": {"place": "an hcp hollow (above an atom of the second layer)", "nearest_neighbours_A": "3 Rh at 2.31", "height_over_the_clean_slab's_outermost_atom_A": 1.63, "most_displaced_atom_of_the_slab": "Rh, by 0.12 Å", "adatom's_Bader_charge_e": 0.32, "adatom's_Hirshfeld_moment_muB": 2.13, "cell's_moment_muB": 3.12, "change_in_the_work_function_eV": -0.43, "atoms_around_the_adatom_A": "Co 0.00 0.00 0.00; Rh 0.00 -1.67 -1.59; Rh 1.45 0.84 -1.59; Rh -1.45 0.84 -1.59; Rh -2.69 -1.56 -1.62; Rh 0.00 3.11 -1.62; Rh 2.69 -1.56 -1.62; Rh 0.00 0.00 -3.75"}, "saddle of the hop": {"energy_over_the_lowest_site_eV": 0.293, "place": "a bridge", "nearest_neighbours_A": "2 Rh at 2.26", "height_over_the_clean_slab's_outermost_atom_A": 1.69, "most_displaced_atom_of_the_slab": "Rh, by 0.15 Å", "adatom's_Bader_charge_e": 0.32, "adatom's_Hirshfeld_moment_muB": 2.15, "cell's_moment_muB": 3.58, "change_in_the_work_function_eV": -0.47, "adatom's_rough_share_of_the_motion_along_the_path": 0.94, "atoms_around_the_adatom_A": "Co 0.00 0.00 0.00; Rh 0.83 -1.24 -1.69; Rh -0.66 1.34 -1.69; Rh -1.90 -1.10 -1.63; Rh 2.09 1.21 -1.63; Rh -3.29 1.23 -1.68; Rh -0.58 -3.47 -1.68; Rh 0.77 0.45 -3.84; Rh 3.48 -1.12 -1.69; Rh 0.77 3.57 -1.69"}, "other site 1": {"energy_over_the_lowest_site_eV": 0.154, "place": "an fcc hollow (above no atom of the second layer)", "nearest_neighbours_A": "3 Rh at 2.32", "height_over_the_clean_slab's_outermost_atom_A": 1.68, "most_displaced_atom_of_the_slab": "Rh, by 0.11 Å", "adatom's_Bader_charge_e": 0.32, "adatom's_Hirshfeld_moment_muB": 2.11, "cell's_moment_muB": 3.4, "change_in_the_work_function_eV": -0.45, "atoms_around_the_adatom_A": "Co 0.00 0.00 0.00; Rh -1.43 -0.83 -1.63; Rh 0.00 1.65 -1.63; Rh 1.43 -0.83 -1.63; Rh 0.00 -3.12 -1.66; Rh -2.70 1.56 -1.66; Rh 2.70 1.56 -1.66; Rh 1.35 0.78 -3.83; Rh 0.00 -1.55 -3.83; Rh -1.35 0.78 -3.83"}}, "clean_surface": {"work_function_eV": {"PBEsol": 5.38, "r²SCAN+rVV10": 5.27, "RPBE": 5.06}, "top_layer's_d_band_centre_from_the_Fermi_level_eV": {"PBEsol": {"Rh": -1.79}}, "largest_Hirshfeld_moment_of_an_atom_muB": {"PBEsol": 0.0, "r²SCAN+rVV10": 0.75, "RPBE": 0.0}}, "free_atom": {"moment_muB": {"PBEsol": 3.0, "r²SCAN+rVV10": 3.0, "RPBE": 3.0}}, "notes_on_the_results": {"doubts": ["For the lowest site, the program warned in r²SCAN+rVV10 that it couldn't confirm the electronic state as the lowest.", "The clean slab is magnetic in r²SCAN+rVV10 (up to 0.75 μB on an atom), but not in PBEsol and RPBE. That magnetism may be an error of the functional, which its values then carry."]}, "run_times": ["r²SCAN+rVV10 relaxation of a bulk metal in the DFT code (2 atoms): 12 s on 8 vCPUs (AMD EPYC).", "r²SCAN+rVV10 relaxation of a clean slab (80 atoms): 1,229 s on 16 vCPUs (AMD EPYC).", "PBEsol relaxation of a bulk metal in the DFT code (2 atoms): 8 s on 8 vCPUs (AMD EPYC).", "PBEsol relaxation of a clean slab, 2 runs (80 atoms): 46 to 273 s each on 16 vCPUs (AMD EPYC).", "search for sites and paths on the learned potential PET-OMat-S v1.0.0 (81 atoms): 140 s on 8 vCPUs (AMD EPYC).", "PBEsol single points that steer the search in the DFT code, 3 runs (81 atoms): 121 to 253 s each on 16 vCPUs (AMD EPYC 9755, Intel Xeon).", "search for sites and paths on the learned potential PET-OMat-S v1.0.0, corrected to the DFT points so far, 3 runs (81 atoms): 130 to 318 s each on 8 vCPUs (AMD EPYC, Intel Xeon).", "PBEsol points that settle a minimum, and its search for lower states, in the DFT code, 2 runs (81 atoms): 370 to 1,050 s each on 16 vCPUs (AMD EPYC, Intel Xeon).", "PBEsol points that settle a saddle, and its search for lower states, in the DFT code (81 atoms): 611 s on 16 vCPUs (Intel Xeon).", "PBEsol single point of a clean slab, with the search for lower states, in the DFT code (80 atoms): 417 s on 16 vCPUs (AMD EPYC).", "PBEsol states of a free atom in the DFT code (1 atoms): 26 s on 8 vCPUs (AMD EPYC).", "PBEsol single points for the adatom's vibrations in the DFT code, 2 runs (81 atoms): 361 to 378 s each on 16 vCPUs (AMD EPYC).", "r²SCAN+rVV10 single point of a clean slab, with the search for lower states, in the DFT code (80 atoms): 784 s on 16 vCPUs (AMD EPYC).", "r²SCAN+rVV10 states of a free atom in the DFT code (1 atoms): 152 s on 8 vCPUs (AMD EPYC).", "r²SCAN+rVV10 points that settle a minimum, and its search for lower states, in the DFT code, 2 runs (81 atoms): 1,221 to 1,579 s each on 16 vCPUs (AMD EPYC).", "r²SCAN+rVV10 points that settle a saddle, and its search for lower states, in the DFT code (81 atoms): 2,343 s on 16 vCPUs (AMD EPYC).", "RPBE relaxation of a bulk metal in the DFT code (2 atoms): 8 s on 8 vCPUs (AMD EPYC).", "RPBE relaxation of a clean slab, 2 runs (80 atoms): 61 to 737 s each on 16 vCPUs (AMD EPYC).", "RPBE single point of a clean slab, with the search for lower states, in the DFT code (80 atoms): 1,004 s on 16 vCPUs (AMD EPYC).", "RPBE states of a free atom in the DFT code (1 atoms): 30 s on 8 vCPUs (AMD EPYC).", "RPBE points that settle a minimum, and its search for lower states, in the DFT code, 2 runs (81 atoms): 1,533 to 2,108 s each on 16 vCPUs (Intel Xeon).", "RPBE points that settle a saddle, and its search for lower states, in the DFT code (81 atoms): 469 s on 16 vCPUs (AMD EPYC)."]}